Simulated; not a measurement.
{"formula": "C2H5N4O3PZn", "space_group": "P2_1/c", "property": "band gap", "method": {"name": "HSE06, without phonons or spin–orbit coupling, but for the values that name the coupling", "program": "dft"}, "notes": ["HSE06's band edges were sought on its k-mesh, at points where the ground state's bands lie at or near their edges, and where its own levels pointed to a narrower gap. So a place that symmetry doesn't fix is usually taken from those bands, and is only rough.", "Coordinates of k are in the reciprocal axes of the conventional cell."], "structure": {"cell": {"a": 9.785, "b": 7.895, "c": 9.186, "beta": 103.49}, "sites": [["Zn", "4e", 0.1791, 0.098, 0.4633], ["C", "4e", 0.3351, 0.6261, 0.5136], ["C", "4e", 0.4727, 0.2034, 0.4373], ["P", "4e", 0.0187, 0.1771, 0.7092], ["O", "4e", 0.0652, 0.204, 0.8782], ["O", "4e", 0.1269, 0.5964, 0.8341], ["O", "4e", 0.1298, 0.0751, 0.6534], ["N", "4e", 0.2372, 0.5502, 0.5684], ["N", "4e", 0.3498, 0.5858, 0.377], ["N", "4e", 0.3723, 0.1444, 0.4658], ["N", "4e", 0.4194, 0.7393, 0.6023], ["H", "4e", -0.008, 0.6632, 0.3589], ["H", "4e", 0.1677, 0.0295, 0.0022], ["H", "4e", 0.2199, 0.5851, 0.669], ["H", "4e", 0.273, 0.5177, 0.307], ["H", "4e", 0.4054, 0.663, 0.3241]], "relaxed_in": "r²SCAN+rVV10", "starting_structure": "a measured one from the Crystallography Open Database"}, "values": {"band_gap_eV": 6.1, "gap_type": "indirect, but nearly direct", "valence_top_at": "Γ", "conduction_bottom_at": "near k = (0.26, 0, −0.49)", "least_direct_gap_eV": 6.13, "least_direct_gap_at": "Γ", "band_gap_with_spin_orbit_eV": 6.1}, "ground_state": {"method": "r²SCAN+rVV10", "program": "dft", "energy_above_hull_meV_per_atom": 119, "band_gap_eV": 5.12, "magnetic_order": "none"}, "notes_on_the_results": {"notes": ["Spin–orbit coupling doesn't change the gap in r²SCAN on this structure, and so is taken not to change HSE06's."], "on_the_method": {"known_error": "In our tests on 19 crystals other than halides to which it gave over 6 eV, HSE06 missed the measured gap, mostly an edge of absorption, by 0.65 eV on average, and was usually too narrow."}}, "run_times": {"this_property": ["HSE06 single point with band energies (64 atoms, 8 k-points, bands at 5 k-points): 31 s on 16 vCPUs (AMD EPYC).", "r²SCAN single point, 2 runs (64 atoms): 5 s (18 k-points) and 20 s (60 k-points) on 16 vCPUs (AMD EPYC).", "r²SCAN single point with band energies, 3 runs (64 atoms, 18 k-points): from 14 s (bands at 16 k-points) to 27 s (bands at 69 k-points) on 16 vCPUs (AMD EPYC), summing to 56 s.", "r²SCAN+SOC single point with band energies (64 atoms, 18 k-points, with a search for the band edges over many further k-points): 36 s on 16 vCPUs (AMD EPYC).", "Together these used 39 vCPU-minutes.", "Of these, the runs added for a study of the band edges with spin–orbit coupling (methods run: r²SCAN, r²SCAN+SOC) used 31 vCPU-minutes.", "A calculation may also rest on runs that weren't added for it."]}}